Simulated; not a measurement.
{"formula": "NaBa2CuH6", "space_group": "Fm-3m", "property": "spin–orbit splittings at the band edges", "method": {"name": "r²SCAN with spin–orbit coupling", "program": "dft", "known_error": "In our tests on 11 semiconductors with no atom heavier than tellurium, r²SCAN's split-off energies were typically 5% under the measured ones (in Carrier and Wei, arXiv:cond-mat/0403409), while its gaps are usually too narrow, and its spin splittings have had only one test against measurement (Sakano et al., arXiv:1205.3005)."}, "notes": ["The bands, and so the gap, were made self-consistent with spin–orbit coupling, with no atom moved.", "The crystal has an inversion, which with time reversal keeps every level twofold, so no band's spins are split."], "structure": {"cell": {"a": 8.122}, "sites": [["Na", "4a", 0, 0, 0], ["Ba", "8c", 0.25, 0.25, 0.25], ["Cu", "4b", 0.5, 0.5, 0.5], ["H", "24e", 0.2744, 0, 0]], "relaxed_in": "r²SCAN", "starting_structure": "a calculated one from the Alexandria database"}, "values": {"r²SCAN_gap_without_the_coupling_eV": 1.08, "r²SCAN_gap_with_the_coupling_eV": 1.08, "valence_top_at": "X", "conduction_bottom_at": "X", "valence_spin_splitting_meV": 0, "valence_spin_splitting_coefficient_α_eV_Å": 0, "conduction_spin_splitting_meV": 0, "conduction_spin_splitting_coefficient_α_eV_Å": 0}, "ground_state": {"method": "r²SCAN", "program": "dft", "energy_above_hull_meV_per_atom": 39, "magnetic_order": "none"}, "notes_on_the_results": {"notes": ["Without the coupling, neither edge is a threefold level that lies clear of the other bands, so no split-off energy is given.", "The remaining notes are on the crystal's structure and ground state.", "At its size, the gap in r²SCAN is typically 20 to 40% too narrow, by our tests, and can be under half the real one."]}, "run_times": {"this_property": ["r²SCAN+SOC single point with band energies (10 atoms, 4×4×4 k-mesh, with a search for the band edges over many further k-points): 8 s on 16 vCPUs (Intel Xeon)."]}}